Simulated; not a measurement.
{"formula": "Ti", "space_group": "Fmmm", "property": "Bader charges", "method": {"name": "r²SCAN, with Bader's analysis of the density", "program": "our DFT code", "known_error": "In our tests on over 100 crystals, our DFT code's and VASP's mean charges of an element differed by 0.01 e in the median, and by about 0.3 e at most, in perchlorates, where our DFT code's match a calculation with all the electrons."}, "notes": ["A Bader charge is not an oxidation state: in a salt it's usually smaller, and in an alloy it also counts how the atoms share the space.", "Our own script averages the atoms' charges, and gives any maximum of the density on a bond between two like atoms of a non-metal or metalloid to those atoms.", "Electrons between the atoms, as in an electride, count as an atom's unless the density has a maximum there.", "The remaining notes are on the crystal's structure and ground state.", "A non-collinear magnetic order, of which none was calculated, may be lower.", "r²SCAN can give a metal moments that are too large, or that the real one lacks, and can choose the wrong order."], "caution": "The crystal's structure or ground state is in some doubt; see the notes after the results.", "values": {"mean_charges_e": {"Ti": 0.0}, "mean_basin_volumes_Å3": {"Ti": 17.6}}, "structure": {"cell": {"a": 3.406, "b": 4.308, "c": 4.805}, "sites": [["Ti", "4a", 0, 0, 0]], "relaxed_in": "r²SCAN", "starting_structure": "a calculated one from the Materials Project"}, "ground_state": {"method": "r²SCAN", "program": "our DFT code", "energy_above_hull_meV_per_atom": 81, "magnetic_order": "antiferromagnetic"}, "notes_on_the_results": {"notes": ["The remaining notes are on the crystal's structure and ground state.", "The crystal's relaxation began in space group Im-3m with 1 atom in the primitive cell, and didn't keep that symmetry.", "The crystal lies 81 meV per atom above another structure of this formula, one from the Materials Project in space group P6/mmm.", "Against the structure on which the magnetic orders were first compared, the lowest one's relaxation strains the crystal by up to 7.8%."]}, "run_times": {"this_property": ["Our DFT code, r²SCAN single point with Bader charges (2 atoms, 5,488 k-points, spin-polarised): 23 s on 4 vCPUs (AMD EPYC)."]}}